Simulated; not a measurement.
{"material": "LaScO₃/YLuO₃ on LaScO₃(001)", "family": "junctions of perovskite oxides", "design": {"substrate": "LaScO3", "face": "001", "first": "LaScO3", "second": "YLuO3"}, "junction": "LaScO₃/YLuO₃ on LaScO₃(001)", "structure": "perovskite", "substrate": "LaScO₃", "face": "(001)", "method": {"program": "dft", "version": "0.2.0 for most permittivities and relaxations of superlattices", "settings": "PAW at 520 eV. Each layer is relaxed in r²SCAN as a strained bulk crystal. Its band edges are those of a dielectric-dependent hybrid, which is PBE0 with its share of exact exchange set once to the inverse of the layer's electronic permittivity in r²SCAN. r²SCAN adds the shifts from a finer k-mesh and from spin–orbit coupling. The potentials at the atoms of an r²SCAN superlattice line up the two layers, whose middles are held while the interfaces relax, and the barriers are the mean of its two interfaces'."}, "check_against_measurements": {"summary": "The barrier for holes was compared with five measured junctions (Schafranek et al., 2011; Treske et al., 2015; Baniecki et al., 2017; Kim et al., 2019; Hoffmann et al., 2026), which are too few for a verdict. Two of the five are photoemission values that their authors think 0.3 and 0.4 eV too small, and two more junctions were left out since laboratories disagree. Its mean error was 0.58 eV in a value, more than the measured values' mean size of 0.34 eV, and 0.43 eV in a change between two junctions, which beats predicting no change (0.73 eV) only through one of the five. Two barriers calculated as 1.1 eV were measured as 0.16 and 0.30 eV, and one calculated as −0.54 eV as 0.15 eV. HSE06, which hadn't been chosen beforehand, did better on the same five, with 0.37 eV in a value and 0.16 eV in a change. The barrier for electrons did worse than predicting no change, with a mean error of 1.2 eV on six junctions, whose values were derived from valence offsets and gaps, or from tunnelling fits that their authors call underestimates (Kim et al., 2017 and 2019; Cho et al., 2021). Alloys and the gaps are unchecked.", "properties": {"barrier for holes": {"bar": "missed, with too few cases, an error in a change of 0.43 eV, against a bar of 0.35 and 0.73 for predicting no change, and an error in a value of 0.58 eV, against a bar of 0.17", "least_change_taken_as_resolved": "0.75 eV"}}, "failed": {"barrier for electrons": "an error in a change of 0.83 eV, against a bar of 0.13 and 0.27 for predicting no change"}}, "warnings": "An alloy is one small ordered cell, the interfaces are undoped, and the atoms don't vibrate. Whether a layer could be grown, or would relax its strain, separate or take another structure, is untested. Each bulk layer keeps a centre of inversion, so a ferroelectric is calculated unpolarised. The superlattice's free planes can polarise. In five junctions with a titanate, barring their moves in the plane changed the r²SCAN line-up by up to 0.05 eV. Relaxed in the DFT code's r²SCAN, eleven alloys' lattice constants lay from 0.1% below to 0.8% above the interpolated ones, so an alloy's strains can be out by that much. Two B cations in equal amounts are in rock-salt order, whose gap may be far from a random alloy's. The layers share an AO plane at one interface and a BO₂ plane at the other, and the barriers are the mean of the two. Those planes leave no charge even where the cations' valences differ, so any electron gas is left out.", "definitions": "The barrier for electrons is the second layer's conduction edge less the first's, and that for holes is the first's valence edge less the second's. Of the four methods, the last is the result, and the only one that the check against measurements speaks of. The substrate only sets the lattice in the plane. Strain is positive under tension, against a lattice that in an alloy is interpolated linearly between calculated ones.", "barriers_from_the_first_layer_into_the_second_eV": {"r²SCAN": {"electrons": 0.931, "holes": -0.617}, "HSE06": {"electrons": 0.461, "holes": -0.342}, "dielectric-dependent hybrid": {"electrons": 0.564, "holes": -0.194}, "that hybrid with spin–orbit coupling": {"electrons": 0.556, "holes": -0.358}}, "calculated_alignment": "staggered (type II)", "layers": [{"material": "LaScO₃", "is_an_ordered_model_of_an_alloy": false, "strains_along_the_cell_vectors_in_the_plane_percent": [0.0, 0.0], "principal_strains_in_the_plane_percent": [0.0, 0.0], "strain_along_the_growth_percent": -0.12, "mean_bonds_A": {"Sc–O": 2.104}, "mean_B_O_B_angles_degrees": {"in the plane": 149.3, "across the plane": 147.5}, "electronic_permittivity_r2scan": 4.64, "share_of_exact_exchange": 0.216, "orbitals_of_the_edges_r2scan": {"valence": {"O 2p": 0.96, "La 5p": 0.011, "La 5d": 0.019, "La 4f": 0.006}, "conduction": {"O 2p": 0.022, "Sc 3d": 0.63, "La 5d": 0.099, "La 4f": 0.249}}, "gap_eV": {"r²SCAN": 4.437, "HSE06": 5.776, "dielectric-dependent hybrid": 6.172, "that hybrid with spin–orbit coupling": 6.168}, "structure_before_relaxing_A": {"symbols": ["O", "O", "O", "O", "O", "O", "O", "O", "O", "O", "O", "O", "Sc", "Sc", "Sc", "Sc", "La", "La", "La", "La"], "cell": [[5.733, 0.0, 0.0], [0.0, 5.733, 0.0], [0.0, 0.0, 8.107]], "positions": [[1.289925, 1.576575, -0.202692], [4.156425, 1.289925, 0.202692], [1.576575, 4.443075, -0.202692], [4.443075, 4.156425, 0.202692], [0.286626, 0.0, 2.02675], [2.579874, 2.8665, 2.02675], [1.289925, 1.576575, 4.256192], [4.156425, 1.289925, 3.850808], [1.576575, 4.443075, 4.256192], [4.443075, 4.156425, 3.850808], [-0.286626, 0.0, 6.08025], [3.153126, 2.8665, 6.08025], [0.0, 0.0, 0.0], [2.8665, 2.8665, 0.0], [0.0, 0.0, 4.0535], [2.8665, 2.8665, 4.0535], [2.8665, 0.0, 2.02675], [0.0, 2.8665, 2.02675], [2.8665, 0.0, 6.08025], [0.0, 2.8665, 6.08025]]}, "structure_after_relaxing_A": {"symbols": ["O", "O", "O", "O", "O", "O", "O", "O", "O", "O", "O", "O", "Sc", "Sc", "Sc", "Sc", "La", "La", "La", "La"], "cell": [[5.733, 0.0, 0.0], [0.0, 5.733, 0.0], [0.0, 0.0, 8.097501]], "positions": [[1.182107, 1.69116, 7.6738], [4.048607, 1.17534, 0.423701], [1.684393, 4.55766, 7.6738], [4.550893, 4.04184, 0.423701], [0.56364, 0.175148, 2.024375], [2.30286, 3.041648, 2.024375], [1.182107, 1.69116, 4.472452], [4.048607, 1.17534, 3.625049], [1.684393, 4.55766, 4.472452], [4.550893, 4.04184, 3.625049], [5.16936, -0.175148, 6.073126], [3.43014, 2.691352, 6.073126], [0.0, 0.0, -0.0], [2.8665, 2.8665, -0.0], [0.0, 0.0, 4.048751], [2.8665, 2.8665, 4.048751], [2.921745, -0.229547, 2.024375], [-0.055245, 2.636953, 2.024375], [2.811255, 0.229547, 6.073126], [0.055245, 3.096047, 6.073126]]}}, {"material": "YLuO₃", "is_an_ordered_model_of_an_alloy": false, "strains_along_the_cell_vectors_in_the_plane_percent": [-0.36, -0.36], "principal_strains_in_the_plane_percent": [-0.36, -0.36], "strain_along_the_growth_percent": 1.09, "mean_bonds_A": {"Lu–O": 2.207}, "warning": "The spin–orbit shift of a valence edge with Lu 4f in it is r²SCAN's, and is too large. In LaLuO₃ the DFT code gives 0.21 eV in r²SCAN, and 0.04 eV in the hybrid itself.", "mean_B_O_B_angles_degrees": {"in the plane": 136.7, "across the plane": 131.0}, "electronic_permittivity_r2scan": 4.13, "share_of_exact_exchange": 0.242, "orbitals_of_the_edges_r2scan": {"valence": {"O 2p": 0.739, "Lu 5p": 0.007, "Lu 4f": 0.253}, "conduction": {"O 2s": 0.213, "O 2p": 0.028, "Lu 5s": 0.011, "Lu 6s": 0.172, "Lu 5d": 0.045, "Y 4s": 0.011, "Y 5s": 0.331, "Y 4d": 0.188}}, "gap_eV": {"r²SCAN": 4.752, "HSE06": 5.895, "dielectric-dependent hybrid": 6.542, "that hybrid with spin–orbit coupling": 6.366}, "structure_before_relaxing_A": {"symbols": ["O", "O", "O", "O", "O", "O", "O", "O", "O", "O", "O", "O", "Lu", "Lu", "Lu", "Lu", "Y", "Y", "Y", "Y"], "cell": [[5.733, 0.0, 0.0], [0.0, 5.733, 0.0], [0.0, 0.0, 8.15487]], "positions": [[1.289925, 1.576575, -0.203881], [4.156425, 1.289925, 0.203881], [1.576575, 4.443075, -0.203881], [4.443075, 4.156425, 0.203881], [0.286636, 0.0, 2.038718], [2.579864, 2.8665, 2.038718], [1.289925, 1.576575, 4.281317], [4.156425, 1.289925, 3.873554], [1.576575, 4.443075, 4.281317], [4.443075, 4.156425, 3.873554], [-0.286636, 0.0, 6.116153], [3.153136, 2.8665, 6.116153], [0.0, 0.0, 0.0], [2.8665, 2.8665, 0.0], [0.0, 0.0, 4.077435], [2.8665, 2.8665, 4.077435], [2.8665, 0.0, 2.038718], [0.0, 2.8665, 2.038718], [2.8665, 0.0, 6.116153], [0.0, 2.8665, 6.116153]]}, "structure_after_relaxing_A": {"symbols": ["O", "O", "O", "O", "O", "O", "O", "O", "O", "O", "O", "O", "Lu", "Lu", "Lu", "Lu", "Y", "Y", "Y", "Y"], "cell": [[5.733, 0.0, 0.0], [0.0, 5.733, 0.0], [0.0, 0.0, 8.225601]], "positions": [[1.081361, 1.787915, 7.595561], [3.947861, 1.078585, 0.63004], [1.785139, 4.654415, 7.595561], [4.651639, 3.945085, 0.63004], [0.832596, 0.429999, 2.0564], [2.033904, 3.296499, 2.0564], [1.081361, 1.787915, 4.742841], [3.947861, 1.078585, 3.48276], [1.785139, 4.654415, 4.742841], [4.651639, 3.945085, 3.48276], [4.900404, -0.429999, 6.169201], [3.699096, 2.436501, 6.169201], [0.0, 0.0, -0.0], [2.8665, 2.8665, -0.0], [0.0, 0.0, 4.112801], [2.8665, 2.8665, 4.112801], [2.962374, -0.295926, 2.0564], [-0.095874, 2.570574, 2.0564], [2.770626, 0.295926, 6.169201], [0.095874, 3.162426, 6.169201]]}}], "superlattice": {"thicknesses_A": {"LaScO₃": 22.3, "YLuO₃": 26.7}, "atoms_held": [1, 3, 6, 8, 11, 14, 17, 20, 23, 26, 29, 31, 34, 36, 39, 42, 45, 48, 51, 53, 56, 59, 63, 66, 70, 73, 76, 79, 82, 85, 89, 92, 95, 98, 102, 105, 108, 111, 115, 118], "structure_before_relaxing_A": {"symbols": ["O", "O", "O", "O", "O", "O", "O", "O", "O", "O", "O", "O", "O", "O", "O", "O", "O", "O", "O", "O", "O", "O", "O", "O", "O", "O", "O", "O", "O", "O", "O", "O", "O", "Sc", "Sc", "Sc", "Sc", "Sc", "Sc", "Sc", "Sc", "Sc", "Sc", "Sc", "La", "La", "La", "La", "La", "La", "La", "La", "La", "La", "La", "O", "O", "O", "O", "O", "O", "O", "O", "O", "O", "O", "O", "O", "O", "O", "O", "O", "O", "O", "O", "O", "O", "O", "O", "O", "O", "O", "O", "O", "O", "O", "O", "O", "O", "O", "O", "O", "O", "O", "Lu", "Lu", "Lu", "Lu", "Lu", "Lu", "Lu", "Lu", "Lu", "Lu", "Lu", "Lu", "Lu", "Y", "Y", "Y", "Y", "Y", "Y", "Y", "Y", "Y", "Y", "Y", "Y", "Y"], "cell": [[5.733, 0.0, 0.0], [0.0, 5.733, 0.0], [0.0, 0.0, 49.001331]], "positions": [[1.182107, 1.69116, 48.57763], [1.182107, 1.69116, 7.6738], [1.182107, 1.69116, 15.771301], [4.048607, 1.17534, 8.521202], [4.048607, 1.17534, 16.618703], [1.684393, 4.55766, 48.57763], [1.684393, 4.55766, 7.6738], [1.684393, 4.55766, 15.771301], [4.550893, 4.04184, 8.521202], [4.550893, 4.04184, 16.618703], [0.56364, 0.175148, 2.024375], [0.56364, 0.175148, 10.121876], [0.56364, 0.175148, 18.219377], [2.30286, 3.041648, 2.024375], [2.30286, 3.041648, 10.121876], [2.30286, 3.041648, 18.219377], [1.182107, 1.69116, 4.472452], [1.182107, 1.69116, 12.569953], [1.182107, 1.69116, 20.667454], [4.048607, 1.17534, 3.625049], [4.048607, 1.17534, 11.72255], [4.048607, 1.17534, 19.820051], [1.684393, 4.55766, 4.472452], [1.684393, 4.55766, 12.569953], [1.684393, 4.55766, 20.667454], [4.550893, 4.04184, 3.625049], [4.550893, 4.04184, 11.72255], [4.550893, 4.04184, 19.820051], [5.16936, 5.557852, 6.073126], [5.16936, 5.557852, 14.170627], [3.43014, 2.691352, 6.073126], [3.43014, 2.691352, 14.170627], [3.43014, 2.691352, 22.268128], [-0.0, -0.0, -0.0], [-0.0, -0.0, 8.097501], [-0.0, -0.0, 16.195002], [2.8665, 2.8665, 8.097501], [2.8665, 2.8665, 16.195002], [-0.0, -0.0, 4.048751], [-0.0, -0.0, 12.146252], [-0.0, -0.0, 20.243753], [2.8665, 2.8665, 4.048751], [2.8665, 2.8665, 12.146252], [2.8665, 2.8665, 20.243753], [2.921745, 5.503453, 2.024375], [2.921745, 5.503453, 10.121876], [2.921745, 5.503453, 18.219377], [5.677755, 2.636953, 2.024375], [5.677755, 2.636953, 10.121876], [5.677755, 2.636953, 18.219377], [2.811255, 0.229547, 6.073126], [2.811255, 0.229547, 14.170627], [0.055245, 3.096047, 6.073126], [0.055245, 3.096047, 14.170627], [0.055245, 3.096047, 22.268128], [1.081361, 1.787915, 23.694488], [1.081361, 1.787915, 31.920089], [1.081361, 1.787915, 40.14569], [3.947861, 1.078585, 24.954568], [3.947861, 1.078585, 33.180169], [3.947861, 1.078585, 41.40577], [3.947861, 1.078585, 0.63004], [1.785139, 4.654415, 23.694488], [1.785139, 4.654415, 31.920089], [1.785139, 4.654415, 40.14569], [4.651639, 3.945085, 24.954568], [4.651639, 3.945085, 33.180169], [4.651639, 3.945085, 41.40577], [4.651639, 3.945085, 0.63004], [0.832596, 0.429999, 26.380928], [0.832596, 0.429999, 34.606529], [0.832596, 0.429999, 42.83213], [2.033904, 3.296499, 26.380928], [2.033904, 3.296499, 34.606529], [2.033904, 3.296499, 42.83213], [1.081361, 1.787915, 29.067369], [1.081361, 1.787915, 37.29297], [1.081361, 1.787915, 45.518571], [3.947861, 1.078585, 27.807288], [3.947861, 1.078585, 36.032889], [3.947861, 1.078585, 44.25849], [1.785139, 4.654415, 29.067369], [1.785139, 4.654415, 37.29297], [1.785139, 4.654415, 45.518571], [4.651639, 3.945085, 27.807288], [4.651639, 3.945085, 36.032889], [4.651639, 3.945085, 44.25849], [4.900404, 5.303001, 22.268128], [4.900404, 5.303001, 30.493729], [4.900404, 5.303001, 38.71933], [4.900404, 5.303001, 46.944931], [3.699096, 2.436501, 30.493729], [3.699096, 2.436501, 38.71933], [3.699096, 2.436501, 46.944931], [-0.0, -0.0, 24.324528], [-0.0, -0.0, 32.550129], [-0.0, -0.0, 40.77573], [2.8665, 2.8665, 24.324528], [2.8665, 2.8665, 32.550129], [2.8665, 2.8665, 40.77573], [2.8665, 2.8665, -0.0], [-0.0, -0.0, 28.437329], [-0.0, -0.0, 36.66293], [-0.0, -0.0, 44.888531], [2.8665, 2.8665, 28.437329], [2.8665, 2.8665, 36.66293], [2.8665, 2.8665, 44.888531], [2.962374, 5.437074, 26.380928], [2.962374, 5.437074, 34.606529], [2.962374, 5.437074, 42.83213], [5.637126, 2.570574, 26.380928], [5.637126, 2.570574, 34.606529], [5.637126, 2.570574, 42.83213], [2.770626, 0.295926, 22.268128], [2.770626, 0.295926, 30.493729], [2.770626, 0.295926, 38.71933], [2.770626, 0.295926, 46.944931], [0.095874, 3.162426, 30.493729], [0.095874, 3.162426, 38.71933], [0.095874, 3.162426, 46.944931]]}, "structure_after_relaxing_A": {"symbols": ["O", "O", "O", "O", "O", "O", "O", "O", "O", "O", "O", "O", "O", "O", "O", "O", "O", "O", "O", "O", "O", "O", "O", "O", "O", "O", "O", "O", "O", "O", "O", "O", "O", "Sc", "Sc", "Sc", "Sc", "Sc", "Sc", "Sc", "Sc", "Sc", "Sc", "Sc", "La", "La", "La", "La", "La", "La", "La", "La", "La", "La", "La", "O", "O", "O", "O", "O", "O", "O", "O", "O", "O", "O", "O", "O", "O", "O", "O", "O", "O", "O", "O", "O", "O", "O", "O", "O", "O", "O", "O", "O", "O", "O", "O", "O", "O", "O", "O", "O", "O", "O", "Lu", "Lu", "Lu", "Lu", "Lu", "Lu", "Lu", "Lu", "Lu", "Lu", "Lu", "Lu", "Lu", "Y", "Y", "Y", "Y", "Y", "Y", "Y", "Y", "Y", "Y", "Y", "Y", "Y"], "cell": [[5.733, 0.0, 0.0], [0.0, 5.733, 0.0], [0.0, 0.0, 49.001331]], "positions": [[1.084824, 1.709082, 48.450693], [1.182107, 1.69116, 7.6738], [1.175986, 1.691094, 15.780816], [4.048607, 1.17534, 8.521202], [4.038457, 1.16378, 16.605223], [1.69457, 4.629305, 48.429811], [1.684393, 4.55766, 7.6738], [1.683937, 4.555396, 15.769424], [4.550893, 4.04184, 8.521202], [4.556486, 4.028022, 16.600086], [0.559061, 0.175152, 1.992401], [0.56364, 0.175148, 10.121876], [0.551004, 0.15988, 18.220632], [2.310937, 3.045, 2.033227], [2.30286, 3.041648, 10.121876], [2.312038, 3.048507, 18.224568], [1.186356, 1.678943, 4.465407], [1.182107, 1.69116, 12.569953], [1.217599, 1.664393, 20.654109], [4.044727, 1.156242, 3.643745], [4.048607, 1.17534, 11.72255], [4.049594, 1.161079, 19.786418], [1.689469, 4.551199, 4.47125], [1.684393, 4.55766, 12.569953], [1.744808, 4.608452, 20.696215], [4.564793, 4.021098, 3.643992], [4.550893, 4.04184, 11.72255], [4.602322, 4.000555, 19.80974], [5.174819, 5.552992, 6.071355], [5.16936, 5.557852, 14.170627], [3.430016, 2.68737, 6.077076], [3.43014, 2.691352, 14.170627], [3.505178, 2.517043, 22.233132], [-0.05085, -0.010089, -0.086863], [0.0, 0.0, 8.097501], [-0.006373, -0.009877, 16.19421], [2.8665, 2.8665, 8.097501], [2.868626, 2.864502, 16.194033], [0.000499, -0.0161, 4.043937], [0.0, 0.0, 12.146252], [-0.024408, 6.9e-05, 20.258344], [2.875167, 2.857334, 4.057131], [2.8665, 2.8665, 12.146252], [2.895036, 2.873614, 20.250901], [2.901485, 5.492223, 2.060491], [2.921745, 5.503453, 10.121876], [2.904172, 5.50352, 18.218637], [5.704203, 2.602592, 2.046039], [5.677755, 2.636953, 10.121876], [5.687399, 2.617895, 18.191792], [2.815228, 0.225252, 6.077493], [2.811255, 0.229547, 14.170627], [0.056334, 3.091529, 6.072874], [0.055245, 3.096047, 14.170627], [0.056896, 3.117343, 22.189897], [1.180614, 1.721537, 23.666115], [1.081361, 1.787915, 31.920089], [1.083061, 1.780677, 40.135672], [4.068821, 1.155846, 25.010173], [3.947861, 1.078585, 33.180169], [3.960833, 1.091647, 41.400675], [3.967924, 1.027256, 0.419182], [1.880883, 4.703344, 23.687282], [1.785139, 4.654415, 31.920089], [1.77763, 4.647564, 40.134641], [4.696173, 3.94251, 24.889319], [4.651639, 3.945085, 33.180169], [4.628683, 3.961003, 41.408252], [4.712225, 3.942302, 0.406184], [0.875692, 0.449486, 26.394669], [0.832596, 0.429999, 34.606529], [0.856162, 0.444232, 42.843605], [2.014818, 3.326076, 26.37085], [2.033904, 3.296499, 34.606529], [2.000899, 3.308951, 42.834457], [1.054082, 1.814668, 29.054071], [1.081361, 1.787915, 37.29297], [1.095503, 1.774305, 45.598676], [3.951363, 1.108666, 27.814716], [3.947861, 1.078585, 36.032889], [3.995949, 1.130961, 44.213933], [1.759439, 4.654972, 29.097318], [1.785139, 4.654415, 37.29297], [1.772756, 4.643037, 45.58107], [4.590486, 4.007754, 27.738952], [4.651639, 3.945085, 36.032889], [4.600468, 3.998529, 44.22883], [4.974509, 5.511051, 22.245963], [4.895573, 5.306057, 30.491152], [4.900404, 5.303001, 38.71933], [4.909869, 5.323105, 46.953036], [3.691601, 2.44846, 30.487495], [3.699096, 2.436501, 38.71933], [3.696003, 2.43837, 46.900387], [0.066753, -0.005255, 24.339218], [0.0, 0.0, 32.550129], [0.011387, -8.2e-05, 40.78281], [2.859789, 2.874472, 24.344196], [2.8665, 2.8665, 32.550129], [2.850346, 2.866219, 40.779114], [2.906094, 2.869745, -0.092773], [0.004616, 0.009205, 28.431663], [0.0, 0.0, 36.66293], [0.011981, 0.007044, 44.897887], [2.844486, 2.886166, 28.426757], [2.8665, 2.8665, 36.66293], [2.839725, 2.865472, 44.877752], [3.00688, 5.460211, 26.357596], [2.962374, 5.437074, 34.606529], [2.997473, 5.436443, 42.831667], [5.604235, 2.566785, 26.382205], [5.637126, 2.570574, 34.606529], [5.592087, 2.570882, 42.834688], [2.766529, 0.316533, 22.151849], [2.774822, 0.301081, 30.496212], [2.770626, 0.295926, 38.71933], [2.752467, 0.291888, 47.007511], [0.0975, 3.170247, 30.508967], [0.095874, 3.162426, 38.71933], [0.089444, 3.168761, 47.023389]]}}, "run_times": ["r²SCAN relaxation of a strained layer in the DFT code, 4 runs (20 atoms): 41 to 67 s each on 16 vCPUs (AMD EPYC, Intel Xeon).", "r²SCAN bands and permittivity of a strained layer in the DFT code, 2 runs (20 atoms): 61 to 91 s each on 16 vCPUs (AMD EPYC).", "r²SCAN, HSE06, dielectric-dependent hybrid and spin–orbit levels of a strained layer in the DFT code, 2 runs (20 atoms): 133 to 200 s each on 16 vCPUs (AMD EPYC).", "r²SCAN relaxation of the superlattice (120 atoms): 418 s on 16 vCPUs (Intel Xeon)."]}